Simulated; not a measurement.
{"formula": "PdSe0.75S0.25", "space_group": "P4_2/m", "property": "random alloy", "of": {"alloy": "PdSe1-xSx", "x": 0.25}, "method": {"name": "r²SCAN on a special quasirandom cell of 96 atoms, at 0 K and without the entropy of mixing; the gap is HSE06's without spin–orbit coupling, self-consistent on one k-point, plus what a dense mesh adds in the end members, and with degenerate band edges averaged", "program": "The DFT code, and icet 4.0 for the arrangement", "known_error": "In our tests on nine compounds of Pd, Pt or Ir without moments, none an oxide, fluoride or chloride, HSE06 missed the measured gap by 0.3 eV on average, either way."}, "notes": ["The distances are means over each shared site's 4 nearest atoms."], "structure": {"cell": {"a": 6.712, "c": 6.877}, "sites": [["Pd", "2c", 0, 0.5, 0], ["Pd", "2e", 0, 0, 0.25], ["Pd", "4j", 0.4683, 0.2593, 0], [{"Se": 0.75, "S": 0.25}, "8k", 0.1933, 0.3078, 0.2289]], "relaxed_in": "r²SCAN", "starting_structure": "one between the relaxed PdSe and PdS, both begun in the structure of PdSe, which is a calculated one from the Materials Project"}, "values": {"band_gap_eV": 0.36, "band_gap_with_spin_orbit_eV": null, "gap_type": "indirect", "valence_top_at": "X", "conduction_bottom_at": "Γ", "least_direct_gap_eV": 0.8, "bowing_at_this_x_eV": null, "end_members_gaps_in_this_structure_eV": {"PdSe": 0.28, "PdS": 0.85}, "mixing_energy_meV_per_atom": 7.5, "interaction_parameter_eV_per_shared_site": 0.08, "formation_energy_eV_per_atom": -0.401, "density_g_per_cm3": 7.45, "volume_Å3_per_atom": 19.37, "volume_above_vegards_law_percent": 0.0, "mean_nearest_neighbour_distances_Å": {"Pd–Se": 2.46, "Pd–S": 2.37}}, "ground_state": {"method": "r²SCAN", "program": "dft", "energy_above_hull_meV_per_atom": 11}, "notes_on_the_results": {"notes": ["The gap with spin–orbit coupling has no value, since an end member's gap in r²SCAN is too narrow for the coupling's change to be told. Taken as it stands, the coupling's change of 0.01 eV would give 0.37 eV.", "The bowing has no value, since PdSe's gap is so narrow that its bands may be inverted. Taken as they stand, the gaps would give 0.31 eV.", "Among measured and predicted phases the hull is of Pd3Se2S (P4_2/mbc) and PdSe (P4_2/m), and lies 4 meV per atom below the end members in this structure, from which the mixing energy is taken.", "The structure is the supercell's average, in PdSe's symmetry, and the atoms lie up to 0.15 Å from its sites. A learned potential took the relaxation's first steps, and DFT finished it.", "The formation energy is relative to fcc Pd (ferromagnetic in r²SCAN, unlike the real metal; the moments lower that metal by about 10 meV per Pd atom), trigonal Se and orthorhombic S₈."]}, "run_times": {"this_property": ["r²SCAN single point, 5 runs (16 atoms): from 17 s (96 k-points, light settings) to 69 s (250 k-points) on 4 vCPUs, summing to 3.2 min.", "r²SCAN relaxation (16 atoms, 128 k-points, 5 steps): 43 s on 4 vCPUs (Intel Xeon 6975P-C).", "r²SCAN single point with band energies, 3 runs (16 atoms, 128 k-points): from 18 s (bands at 18 k-points) to 50 s (bands at 117 k-points) on 4 vCPUs, summing to 87 s.", "r²SCAN single point with band energies (16 atoms, 128 k-points, bands at 361 k-points): 4 s on one H100 GPU.", "The learned potential PET-MAD, first guess at the structure, which DFT may not use (16 atoms): 43 s on 4 vCPUs (AMD EPYC).", "r²SCAN single point, 6 runs (16 atoms): from 8 s (48 k-points, light settings) to 21 s (48 k-points) on 4 vCPUs (AMD EPYC), summing to 80 s.", "r²SCAN relaxation, 2 runs: 10 s (16 atoms, 96 k-points, 5 steps) and 2.2 min (96 atoms, 2×2×2 k-mesh, 4 steps) on 16 vCPUs (AMD EPYC).", "r²SCAN single point with band energies, 2 runs: 11 s (16 atoms, 96 k-points, bands at 87 k-points) and 43 s (96 atoms, 1 k-point, bands at 4 k-points) on 16 vCPUs (AMD EPYC).", "r²SCAN single point with band energies, 3 runs (16 atoms, bands at 6 k-points): from 7 s (6 k-points) to 11 s (96 k-points) on 4 vCPUs (AMD EPYC), summing to 28 s.", "The learned potential PET-MAD, relaxations of the shaken end members, with the choice of their supercell (96 atoms): 65 s on 4 vCPUs (AMD EPYC).", "HSE06 single point with band energies, 4 runs (16 atoms, bands at 6 k-points): from 30 s to 92 s (both of those: 54 k-points) on 16 vCPUs, summing to 3.4 min.", "icet and the learned potential PET-MAD, search for a special quasirandom structure, and its relaxation to start DFT from (96 atoms): 68 s on 4 vCPUs (AMD EPYC).", "r²SCAN+SOC single point with band energies (16 atoms, 6 k-points, bands at 6 k-points): 12 s on 16 vCPUs (AMD EPYC).", "r²SCAN+SOC single point with band energies (16 atoms, 6 k-points, bands at 6 k-points): 18 s on 4 vCPUs (AMD EPYC).", "HSE06 single point with unfolded bands (96 atoms, 1 k-point, bands at 3 k-points): 40 min on 32 vCPUs (AMD EPYC).", "Together these used 24 vCPU-hours and 4 s of an H100.", "Its runs, timed or not, include those on its pure end members."]}}